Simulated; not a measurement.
{"formula": "Rb2Sc2HfTe6", "space_group": "C2/m", "property": "refractive index and optical absorption", "method": {"name": "r²SCAN with spin–orbit coupling, by independent particles, with the shift that would give HSE06's gap without the coupling, and without excitons, local fields or phonons", "program": "dft", "known_error": "In our tests it missed 15 measured gaps of compounds of Tl, Pb or Bi by 0.4 eV on average, mostly too low, and eight refractive indices were 4% too high."}, "notes": ["Each transition is smeared by 0.1 eV, which limits how well an onset is placed.", "The onsets share the error of HSE06's gap. In our tests on 150 semiconductors to which it gave 1 to 4 eV, HSE06 missed the measured gap by 0.3 eV on average, and was up to about 1 eV too narrow in ionic ones.", "The remaining notes are on the crystal's structure and ground state.", "Without spin–orbit coupling, a narrow gap in r²SCAN+rVV10 of a compound of Sb, Te, Hg or Tl can be too wide as well as too narrow.", "With spin–orbit coupling a gap in r²SCAN+rVV10 is usually too narrow, so it needn't be nearer the real one than the gap without."], "values": {"refractive_index_at_long_wavelengths": 2.78, "electronic_permittivity": 7.73, "refractive_index_at_589_nm": 3.53, "refractive_index_at_589_nm_by_polarisation": {"perpendicular to the ab plane": 2.86, "along b": 3.81, "along a": 3.87}, "birefringence_at_long_wavelengths": 0.447, "birefringence_at_589_nm": 1.007, "abbe_number": null, "onset_of_direct_absorption_at_1_per_μm_eV": 1.45, "onset_above_band_gap_eV": 0.59, "onset_of_direct_absorption_at_10_per_μm_eV": 1.99, "direct_absorption_at_589_nm_per_μm": 15, "efficiency_of_an_ideal_solar_cell_0.5_μm_thick_by_direct_absorption_percent": 15.4}, "structure": {"cell": {"a": 7.226, "b": 12.522, "c": 8.974, "beta": 105.89}, "sites": [["Rb", "4g", 0, 0.1676, 0], ["Sc", "4h", 0, 0.3319, 0.5], ["Hf", "2c", 0, 0, 0.5], ["Te", "4i", 0.2674, 0, 0.3093], ["Te", "8j", 0.2318, 0.1629, 0.6922]], "relaxed_in": "r²SCAN+rVV10", "starting_structure": "a calculated one from the Alexandria database"}, "ground_state": {"method": "r²SCAN+rVV10", "program": "dft", "energy_above_hull_meV_per_atom": 0, "magnetic_order": "none"}, "notes_on_the_results": {"notes": ["Every transition is moved up by 0.45 eV, which without the coupling would make the least direct gap 1.83 eV, as in HSE06. The coupling narrows r²SCAN's least direct gap by 0.37 eV, to 1.01 eV, which the shift makes 1.45 eV. It narrows r²SCAN's band gap by 0.31 eV, and the same change turns the 1.17 eV in HSE06 into 0.86 eV.", "Some polarisation reaches 1 per μm at 1.45 eV, and at 2.05 eV all of them do, a spread of 0.59 eV. The first polarisation lies along a and the last perpendicular to the ab plane, 90° apart.", "Up to 8 eV, the mean ε₂, smoothed by 0.1 eV, has peaks of 8.2 at 2.6 eV, 7.4 at 4.3 eV and 6.1 at 7.0 eV.", "Light of 589 nm lies above the direct gap, so the index there is the real part of a complex one, which we haven't tested and which can change fast with the wavelength. The mean index doesn't rise from 656 nm to 486, where it is 3.36 and 3.05, so it has no Abbe number.", "Sunlight (AM1.5G) offers 52.2 mA/cm² above the band gap of 0.86 eV, of which a film 500 nm thick on a mirror, with no reflection at its front, absorbs 29.9 by direct transitions. With only the radiative loss of a perfect absorber with that gap, a film's efficiency would be 15.4%. With so indirect a gap a real film also absorbs with a phonon's help, as silicon does, and could be far more efficient.", "Without the coupling, by the same functional and shift, absorption would reach 1 per μm at 1.83 eV, which is 0.66 eV above its band gap of 1.17 eV; the spread between polarisations would be 0.54 eV; at 589 nm the absorption would be 15 per μm and the index 3.41; a film's efficiency would be 14.9%."]}, "run_times": {"this_property": ["r²SCAN single point, 2 runs (11 atoms): 12 s (30 k-points) and 28 s (100 k-points) on 4 vCPUs (Intel Xeon).", "r²SCAN single point with band energies, 2 runs (11 atoms, 80 k-points): 12 s (bands at 43 k-points) and 22 s (bands at 127 k-points) on 16 vCPUs (Intel Xeon).", "HSE06 single point with band energies (11 atoms, 45 k-points, bands at 7 k-points): 46 s on 16 vCPUs (Intel Xeon).", "r²SCAN+SOC single point with band energies (11 atoms, 45 k-points, with a search for the band edges over many further k-points): 24 s on 16 vCPUs (Intel Xeon).", "r²SCAN+SOC single point with independent-particle optics (11 atoms, 80 k-points, 640-point k-mesh for the optics, 326 bands): 15 min on 16 vCPUs (Intel Xeon).", "r²SCAN single point with independent-particle optics (11 atoms, 80 k-points, 640-point k-mesh for the optics, 163 bands): 74 s on 16 vCPUs (Intel Xeon).", "r²SCAN single point with independent-particle optics (11 atoms, 80 k-points, 163 bands, k·p interpolation between the k-points): 2.1 min on 4 vCPUs (Intel Xeon).", "Together these used 4.8 vCPU-hours."]}}